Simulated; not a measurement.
{"formula": "BaIrZn2In", "space_group": "P4/mmm", "property": "Bader charges", "method": {"name": "r²SCAN, with Bader's analysis of the density", "program": "our DFT code", "known_error": "In our tests on over 100 crystals, our DFT code's and VASP's mean charges of an element differed by 0.01 e in the median, and by about 0.3 e at most, in perchlorates, where our DFT code's match a calculation with all the electrons."}, "notes": ["A Bader charge is not an oxidation state: in a salt it's usually smaller, and in an alloy it also counts how the atoms share the space.", "Our own script averages the atoms' charges, and gives any maximum of the density on a bond between two like atoms of a non-metal or metalloid to those atoms.", "Electrons between the atoms, as in an electride, count as an atom's unless the density has a maximum there.", "The values leave out spin–orbit coupling."], "structure": {"cell": {"a": 4.944, "c": 5.081}, "sites": [["Ba", "1a", 0, 0, 0], ["Ir", "1d", 0.5, 0.5, 0.5], ["Zn", "2e", 0, 0.5, 0.5], ["In", "1c", 0.5, 0.5, 0]], "relaxed_in": "r²SCAN", "starting_structure": "a calculated one from the Alexandria database"}, "values": {"mean_charges_e": {"Ba": 1.25, "Ir": -1.43, "Zn": 0.05, "In": 0.08}, "mean_basin_volumes_Å3": {"Ba": 28.7, "Ir": 27.1, "Zn": 21.0, "In": 26.4}}, "ground_state": {"method": "r²SCAN", "program": "our DFT code", "energy_above_hull_meV_per_atom": 38, "magnetic_order": "none"}, "run_times": {"this_property": ["Our DFT code, r²SCAN single point with Bader charges (5 atoms, 686 k-points): 14 s on 4 vCPUs (AMD EPYC)."]}}